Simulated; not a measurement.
{"formula": "Li2O", "space_group": "Fm-3m", "property": "the formation energy and the cohesive energy", "method": {"name": "the RPA on formation and cohesion, starting from the crystal as relaxed in r²SCAN", "program": "VASP 6.6.1", "as_run": ["VASP calculated the energy by the RPA, with exact exchange, on r²SCAN's orbitals, for the structure that r²SCAN relaxed, and moved no atom."], "by_quantity": ["formation energy, cohesive energy: RPA"], "in_general": "Exact exchange plus correlation in the random-phase approximation (RPA), on r²SCAN's orbitals, for the relaxed crystal, its elements and most free atoms, without vibrations. It takes metals and magnets. In our tests it missed 41 measured formation enthalpies by 0.05 eV per atom on average, and r²SCAN by 0.07. Twelve light insulators' cohesive energies were 0.1 to 0.4 eV per atom below the measurements in Goldzak et al. (2022). VASP gives the exchange and correlation energies. In a second check, our DFT code repeats them for the crystal and most elements, but no free atom. Our own scripts combine and extrapolate runs with several cutoffs, k-meshes, boxes and frozen cores.", "caveats": ["In our tests the RPA bound most nonmagnetic oxides and fluorides too weakly, usually by under 0.1 eV per atom, and at worst by about 0.2.", "The error is judged from the changes with the k-mesh and from tests against a second program. The cohesive energy's error also has an allowance for the free atoms, which is largest, and partly a guess, for an open d shell. Both errors leave out the RPA's own error.", "The RPA's orbitals, r²SCAN's and not PBEsol's, were chosen here partly because they matched measured energies and volumes slightly better, in tests that may have included this crystal."]}, "notes": ["VASP calculated the energy by the RPA, with exact exchange, on r²SCAN's orbitals, for the structure that r²SCAN relaxed, and moved no atom.", "The error is judged from the changes with the k-mesh and from tests against a second program. The cohesive energy's error also has an allowance for the free atoms, which is largest, and partly a guess, for an open d shell. Both errors leave out the RPA's own error. Between two forms of one formula the elements cancel, which usually leaves an error of 0.01 to 0.025 eV per atom. The calculations went as far as 125 k-points for Li₂O."], "values": {"formation_energy_by_the_RPA_in_eV_per_atom": -2.05, "cohesive_energy_by_the_RPA_in_eV_per_atom": 3.82}, "structure": {"cell": {"a": 4.573}, "sites": [["Li", "8c", 0.25, 0.25, 0.25], ["O", "4a", 0, 0, 0]], "relaxed_in": "r²SCAN", "starting_structure": "a measured one from the Crystallography Open Database"}, "notes_on_the_results": {"notes": ["Formation energy by the RPA: −2.05 ± 0.03 eV per atom, from bcc Li (space group Im-3m) and O₂ molecules, whose energies were found beforehand. Solid Li is as r²SCAN+rVV10 relaxed it.", "r²SCAN itself gives a formation energy of −1.982 eV per atom. In our tests the RPA bound most nonmagnetic oxides and fluorides too weakly, usually by under 0.1 eV per atom, and at worst by about 0.2.", "Cohesive energy by the RPA: 3.82 ± 0.05 eV per atom, from free atoms, without zero-point motion. For comparison, it gives 1.43 for bcc Li and 2.46 for O₂ molecules, in eV per atom.", "r²SCAN itself gives a cohesive energy of 3.98 eV per atom. On the same structure as the RPA, exact exchange alone gives 2.6 eV per atom."], "on_the_method": {"uncertainty_of_the_calculation": {"formation energy": "0.03 eV per atom", "cohesive energy": "0.05 eV per atom"}}}, "run_times": {"this_calculation": ["Choice of k-meshes: 2 s on 4 vCPUs (AMD EPYC).", "VASP, r²SCAN ground state, 4 runs (3 atoms): from 8 s (3×3×3 k-mesh) to 14 s (12×12×12 k-mesh) on 16 vCPUs (AMD EPYC), summing to 45 s.", "VASP, RPA@r²SCAN total energy with its ground state (3 atoms, 4×4×4 k-mesh, 540 eV cutoff, all bands, 360 eV response cutoff): 62 s on 16 vCPUs (Intel Xeon).", "VASP, RPA@r²SCAN total energy at reduced cutoffs with its ground state, 2 runs (3 atoms, 400 eV cutoff, bands to 220 eV, 150 eV response cutoff): 19 s (4×4×4 k-mesh) and 24 s (5×5×5 k-mesh) on 16 vCPUs (Intel Xeon).", "Together these used 40 vCPU-minutes."]}}